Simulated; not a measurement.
{"formula": "MgZnSeS", "space_group": "P3m1", "property": "point defect", "of": {"defect": "Tm on Zn's site"}, "method": {"name": "HSE06 supercell at one k-point, with the atoms held where r²SCAN left them after a search in PBEsol, and corrected for its size, with the 4f electrons of Tm held in the core, as many as Tm³⁺ has", "program": "VASP 6.6.1, with our DFT code for the band gap and the permittivities, and pydefect 0.10.1 for the correction", "known_error": "This sort of defect wasn't checked systematically, but donors' levels deeper than 0.1 eV were 0.3 eV from measured ones on average, and anion vacancies' 0.5 eV; any level at which the 4f shell of Tm gains or loses an electron is missing, and so is any charge that needs one."}, "notes": ["Charges from +1 to −1 were calculated, in a supercell of 48 atoms whose images lie 10.4 Å apart. There, at one mean-value k-point, away from Γ, VASP relaxed eleven defect structures with PBEsol, and then, with r²SCAN, the best at each charge that the defect held. A relaxation stops, often at its first step in the second functional, once it is predicted to gain under 4 meV more in the first or 8 meV in the second, and that gain is counted. One that runs out of steps may have up to 50 meV left. The size correction (after Kumagai and Oba) uses a static permittivity of 7.8 to 8.2 by axis.", "Only the nearest neighbours are listed, so longer bonds may be left out.", "The remaining notes are on the crystal's structure and ground state.", "The gap in r²SCAN is typically 20 to 30% too narrow, by our tests."], "caution": "Some of these results are doubtful; see the notes after them.", "structure": {"cell": {"a": 3.995, "c": 6.586}, "sites": [["Mg", "1a", 0, 0, 0], ["Zn", "1b", "1/3", "2/3", 0.4793], ["Se", "1b", "1/3", "2/3", 0.8512], ["S", "1a", 0, 0, 0.3727]], "relaxed_in": "r²SCAN", "starting_structure": "a calculated one from the Open Quantum Materials Database"}, "values": {"host_band_gap_eV": 2.86, "stable_charges": [1, 0], "transition_levels": [{"charges": "+1/0", "above_valence_band_eV": 2.81, "below_conduction_band_eV": 0.04, "kind": "shallow donor"}]}, "ground_state": {"method": "r²SCAN", "program": "our DFT code", "energy_above_hull_meV_per_atom": 86, "magnetic_order": "none"}, "notes_on_the_results": {"notes": ["VASP then ran HSE06 on two of the defect's structures and on the perfect cell, with the atoms held. Those are the states that were stable in r²SCAN or might become so, and the hybrid hasn't tested any other charge. The valence-band top is the perfect cell's highest level, moved by r²SCAN's step from its k-point to the true top, and the gap of 2.9 eV is HSE06's by our DFT code.", "As the Fermi level rises through the gap, the defect's charge goes from +1 to 0. (+1/0) is shallow: no deeper state of its electron was found, and a hydrogen-like model with a calculated band mass of 0.21 free-electron masses binds it by roughly 0.044 eV. No negative state was found to be stable in the gap.", "Counting from the valence-band top, the study from r²SCAN's energies, in the same gap, has (+1/0) shallow, about 0.044 eV from the conduction-band bottom by a hydrogen-like model.", "At a charge of +1, it has 3 S at 2.60 Å and 1 Se at 2.69 Å, where Zn had 3 S at 2.41 Å and 1 Se at 2.45 Å, and lies 0.3 Å off the site.", "In HSE06 some of the charge is in a band at a charge of 0, so that state is left out.", "The 4f electrons of Tm are held in the core, so any band edge, level or trapping that they would bring is left out. At a charge of −1 the extra electrons spread widely from each of the search's usual starting structures that settled in PBEsol, whose conduction band lies too low. So four distorted starting structures were relaxed again at a k-point where that band lies 0.61 eV higher. The lowest structure that kept those electrons localised was relaxed in r²SCAN at the usual k-point, and kept them there too.", "These further numbers aren't settled. A state at a charge of 0 isn't counted, since some of the charge is in a band. If it is counted, then by HSE06's own states, at +1 and 0, (+1/0) lies 0.59 eV inside the conduction band. The energy of so spread an electron depends on the cell. At its one k-point, the perfect crystal's lowest empty level lies 0.96 eV above the conduction-band bottom, and the electron gains up to 0.12 eV by exchange with itself.", "A shallow level's depth isn't the hybrid's own, since the model takes its mass and permittivity from the study in r²SCAN. HSE06 often makes so wide a gap too narrow, by a few tenths of an eV or, in the widest, by over 2 eV, so levels may lie further from one edge or both than is given, and one just inside the true gap may be missed."]}, "run_times": {"this_property": ["Our DFT code, r²SCAN single point (4 atoms, 144 k-points): 6 s on 4 vCPUs (AMD EPYC).", "Our DFT code, HSE06 single point (4 atoms, 144 k-points): 11 s on 16 vCPUs (AMD EPYC).", "Our DFT code, r²SCAN single point with band energies (4 atoms, 243 k-points, bands at 4 k-points): 6 s on 4 vCPUs (AMD EPYC).", "Our DFT code, r²SCAN DFPT Γ-point phonons, permittivity and Born charges with their ground state (4 atoms, 196 k-points, further k-points of its own for the field's response): 20 s on 4 vCPUs (AMD EPYC).", "pydefect, finite-size charge corrections, 12 runs: 2 to 3 s each on 4 vCPUs, summing to 27 s.", "Its runs, timed or not, include those on the perfect crystal, and the semilocal search for the defect's structures."]}}